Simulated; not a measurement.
{"material": "amorphous B₅₈Si₃₀Y₁₂ oxide", "family": "silicate glasses and oxynitrides", "design": {"base": "B", "second": "Si", "second_percent": 30, "third": "Y", "third_percent": 12, "fourth": null, "fourth_percent": 0, "nitrogen": 0}, "nominal_atomic_percent": {"B": 21.89, "O": 62.26, "Si": 11.32, "Y": 4.53}, "method": "One cell of this glass, which learned potentials quenched from the melt and DFT then relaxed. One cell's values scatter about the glass's. Springs kept the hot anions from pairing. So fast a quench leaves more disorder than a real glass has, and the composition may really crystallise or unmix. VASP then calculated the cells in r²SCAN+rVV10 at one k-point, without spin. A cell counts as relaxed if no force is over 0.15 eV/Å. A learned potential proposes how the ions follow a strain or a field, and directions in which it slides are pinned. That can leave one cell's modulus a fifth too high. The moduli are Voigt's averages, an upper bound. Neighbours are counted within 1.32 times the cation's usual distance to its three nearest anions, and their means are over the cations. The mean bond length averages each kind of bond's median. The formation energy is from the elements' crystals and molecules, whose runs had their own cutoff and k-meshes, with no correction. The electrons' responses are plain r²SCAN's. The spectrum is of independent electrons on a finer mesh, with the empty bands raised by HSE06's shift. Tauc's line is fitted where α is 30,000 to 200,000 per cm, and no gap is given where it ends well below the cells' lowest transitions. The index is at 633 nm, from ε∞ in a finite field, with that spectrum's dispersion.", "check_against_measurements": {"summary": "Against measurements on dense films and bulk glasses of oxides and oxynitrides, this method's mean error, and its root-mean-square error in a change, were: density 1% low and 5% (45 cases); Young's modulus 18% low and 21% (29 cases); index 1% high and 3% (34 cases); dielectric constant κ 3% low and 37% (76 cases); Tauc gap 13% low and 23% (31 cases, and 1 with no value). Over amorphous materials of all sorts, they were 1% high and 2% for 50 bond lengths, and 1% high and 13% for 53 coordination numbers. No formation energy or thermal conductivity was compared.", "properties": {"density": {"bar": "met", "least_change_taken_as_resolved": "12%"}, "Young's modulus": {"bar": "missed, with an error in a change of 21% (23% among films), against a bar of 11% and 64% for predicting no change", "least_change_taken_as_resolved": "26%"}, "refractive index": {"bar": "missed, with an error in a change of 4.1% among films, against a bar of 3.5% and 19% for predicting no change", "least_change_taken_as_resolved": "7%"}, "dielectric constant κ": {"bar": "missed, with an error in a change of 37% (45% among films), against a bar of 15% and 90% for predicting no change", "least_change_taken_as_resolved": "57%"}, "Tauc gap": {"bar": "missed, with an error in a change of 23%, against a bar of 9% and 39% for predicting no change", "least_change_taken_as_resolved": "26%"}, "mean bond length": {"bar": "missed, with an error in a change of 2.7% among films, against a bar of 2% and 22% for predicting no change", "least_change_taken_as_resolved": "4%"}, "mean coordination number": {"bar": "missed, with an error in a change of 13% (15% among films), against a bar of 10% and 69% for predicting no change", "least_change_taken_as_resolved": "17%"}}}, "atoms_in_the_cell": {"B": 22, "O": 61, "Si": 11, "Y": 4}, "density_g_per_cm3": 2.321, "youngs_modulus_gpa": 31.773, "mean_coordination": 3.622, "mean_bond_length_angstrom": 1.609, "formation_energy_ev_per_atom": -2.8, "bulk_modulus_gpa": 15.084, "shear_modulus_gpa": 13.828, "failures": [], "structure_from_the_learned_potential": {"cubic_cell_side_angstrom": 11.01, "positions_angstrom": {"B": [[10.782, 8.565, 8.555], [5.296, 4.904, 8.34], [3.655, 6.813, 9.108], [2.638, 1.217, 1.98], [10.992, 9.597, 3.605], [2.891, 5.121, 4.013], [7.064, 7.642, 10.599], [6.399, 3.29, 1.055], [7.456, 9.869, 0.903], [0.306, 5.796, 1.251], [2.901, 0.82, 6.642], [10.256, 3.564, 4.17], [4.694, 0.002, 8.151], [1.437, 3.091, 3.339], [10.505, 0.041, 8.873], [5.804, 2.237, 3.867], [7.135, 5.561, 1.031], [9.304, 7.065, 7.287], [4.495, 3.841, 2.671], [8.151, 0.882, 8.079], [2.639, 4.733, 6.355], [8.164, 2.668, 3.746]], "O": [[5.927, 1.297, 4.832], [0.259, 3.277, 8.105], [6.728, 7.938, 9.298], [0.869, 6.977, 0.816], [2.274, 6.502, 3.835], [2.044, 9.079, 10.756], [7.528, 10.178, 4.86], [2.617, 6.56, 9.923], [3.847, 4.971, 2.942], [5.688, 10.056, 8.165], [7.499, 0.89, 6.889], [4.278, 0.594, 9.292], [6.282, 5.156, 7.377], [9.118, 2.135, 0.147], [4.083, 0.194, 6.939], [8.074, 7.044, 6.724], [8.492, 1.62, 4.564], [0.689, 10.597, 4.173], [6.379, 6.18, 4.893], [7.3, 8.542, 0.577], [5.278, 7.894, 3.332], [5.601, 7.715, 6.836], [2.515, 0.958, 5.36], [5.063, 3.651, 1.388], [2.062, 1.21, 7.675], [0.583, 8.423, 3.249], [4.099, 8.126, 8.946], [10.044, 5.922, 7.35], [4.265, 5.846, 8.383], [0.122, 2.768, 3.488], [2.237, 2.812, 9.647], [7.336, 4.219, 0.822], [9.351, 0.229, 8.185], [2.981, 9.403, 4.869], [6.906, 2.711, 3.154], [0.099, 0.846, 9.763], [0.011, 5.814, 2.614], [0.236, 9.875, 8.627], [2.848, 0.192, 2.85], [7.401, 10.202, 2.226], [7.186, 6.317, 10.901], [7.695, 10.789, 10.958], [2.168, 2.462, 2.366], [7.94, 7.918, 3.602], [9.001, 3.697, 3.596], [2.955, 1.076, 0.667], [6.452, 2.048, 0.433], [9.685, 9.834, 3.333], [9.748, 8.284, 7.718], [2.833, 3.573, 7.047], [3.533, 5.211, 5.393], [7.534, 1.517, 9.108], [1.908, 4.118, 4.079], [5.302, 3.858, 9.139], [0.328, 7.619, 9.329], [0.077, 4.743, 0.491], [4.622, 2.826, 3.594], [6.841, 5.969, 2.277], [10.907, 6.7, 5.054], [1.527, 5.483, 6.634], [10.508, 4.141, 5.372]], "Si": [[7.816, 1.394, 10.714], [11.0, 5.472, 6.128], [7.374, 0.702, 5.316], [1.491, 7.616, 10.497], [0.675, 6.871, 3.643], [5.561, 8.474, 8.32], [6.599, 7.024, 3.467], [2.31, 10.733, 4.31], [1.777, 2.821, 8.075], [6.63, 6.438, 6.471], [8.134, 9.514, 3.509]], "Y": [[10.838, 3.073, 10.258], [4.276, 2.515, 10.406], [3.96, 7.59, 4.918], [2.145, 10.981, 9.928]]}}, "structure_relaxed_by_dft": {"cubic_cell_side_angstrom": 11.035, "positions_angstrom": {"B": [[10.788, 8.591, 8.602], [5.28, 4.923, 8.36], [3.624, 6.852, 9.073], [2.668, 1.225, 1.983], [11.024, 9.622, 3.618], [2.908, 5.146, 4.011], [7.018, 7.647, 10.632], [6.419, 3.287, 1.073], [7.463, 9.881, 0.921], [0.339, 5.808, 1.245], [2.93, 0.84, 6.634], [10.296, 3.562, 4.211], [4.718, 0.01, 8.157], [1.454, 3.1, 3.358], [10.517, 0.067, 8.873], [5.808, 2.249, 3.89], [7.142, 5.568, 1.045], [9.324, 7.067, 7.338], [4.508, 3.853, 2.68], [8.13, 0.87, 8.095], [2.674, 4.753, 6.362], [8.179, 2.673, 3.778]], "O": [[5.927, 1.28, 4.826], [0.294, 3.318, 8.11], [6.629, 7.91, 9.337], [0.888, 7.002, 0.815], [2.288, 6.53, 3.837], [2.048, 9.125, 10.777], [7.518, 10.179, 4.884], [2.629, 6.605, 9.939], [3.864, 4.992, 2.939], [5.7, 10.071, 8.163], [7.479, 0.878, 6.904], [4.293, 0.588, 9.307], [6.262, 5.151, 7.389], [9.14, 2.154, 0.093], [4.119, 0.232, 6.941], [8.097, 7.0, 6.774], [8.486, 1.606, 4.582], [0.732, 10.635, 4.119], [6.431, 6.158, 4.904], [7.24, 8.572, 0.564], [5.304, 7.903, 3.387], [5.637, 7.722, 6.828], [2.54, 0.975, 5.35], [5.079, 3.637, 1.403], [2.074, 1.221, 7.664], [0.561, 8.433, 3.262], [4.026, 8.175, 8.834], [10.112, 5.953, 7.38], [4.252, 5.877, 8.368], [0.141, 2.765, 3.528], [2.274, 2.807, 9.645], [7.351, 4.223, 0.85], [9.355, 0.259, 8.2], [2.986, 9.442, 4.896], [6.916, 2.749, 3.194], [0.114, 0.892, 9.733], [0.041, 5.817, 2.61], [0.209, 9.905, 8.67], [2.919, 0.203, 2.85], [7.439, 10.195, 2.25], [7.194, 6.327, 10.941], [7.742, 10.815, 11.02], [2.188, 2.457, 2.394], [7.966, 7.916, 3.621], [9.035, 3.693, 3.646], [2.954, 1.09, 0.658], [6.481, 2.044, 0.449], [9.703, 9.856, 3.425], [9.722, 8.294, 7.803], [2.863, 3.583, 7.046], [3.561, 5.24, 5.396], [7.492, 1.469, 9.138], [1.923, 4.142, 4.084], [5.285, 3.903, 9.2], [0.344, 7.645, 9.353], [0.121, 4.756, 0.471], [4.628, 2.844, 3.613], [6.834, 5.982, 2.287], [10.949, 6.695, 5.065], [1.558, 5.5, 6.647], [10.551, 4.14, 5.415]], "Si": [[7.832, 1.385, 10.736], [0.015, 5.48, 6.155], [7.368, 0.683, 5.33], [1.503, 7.655, 10.524], [0.684, 6.884, 3.649], [5.538, 8.49, 8.304], [6.622, 7.02, 3.492], [2.347, 10.773, 4.298], [1.806, 2.83, 8.074], [6.65, 6.423, 6.484], [8.153, 9.515, 3.545]], "Y": [[10.867, 3.106, 10.254], [4.297, 2.508, 10.432], [3.96, 7.625, 4.941], [2.148, 11.024, 9.938]]}}, "run_times": ["melt and quench on the learned potential PET-MAD-S 1.6 (with VASP's single points, to correct its pressure), 6 runs (98 to 101 atoms): 5,765 to 7,572 s each on 4 vCPUs (AMD EPYC).", "r²SCAN+rVV10 relaxation in VASP, 6 runs (98 to 101 atoms): 328 to 1,060 s each on 16 vCPUs (AMD EPYC).", "r²SCAN response to a field in VASP, 4 runs (98 to 101 atoms): 791 to 2,033 s each on 16 vCPUs (AMD EPYC, Intel Xeon).", "r²SCAN response to a field in VASP (again, by damped steps, as the Born charges had missed their sum rule) (98 atoms): 1,911 s on 16 vCPUs (AMD EPYC).", "r²SCAN+rVV10 force constants in VASP, 4 runs (98 to 101 atoms): 435 to 807 s each on 16 vCPUs (AMD EPYC, Intel Xeon).", "r²SCAN+rVV10 elastic constants in VASP, 6 runs (98 to 101 atoms): 617 to 922 s each on 16 vCPUs (AMD EPYC, Intel Xeon).", "HSE06 levels in VASP, 4 runs (98 to 101 atoms): 100 to 200 s each on 16 vCPUs (AMD EPYC, Intel Xeon).", "r²SCAN optical spectrum in VASP, 4 runs (98 to 101 atoms): 315 to 744 s each on 16 vCPUs (AMD EPYC, Intel Xeon)."]}